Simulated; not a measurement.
{"formula": "Cs2Au2GeS4", "space_group": "Fddd", "property": "electric field gradients and quadrupole couplings", "method": {"name": "r²SCAN+rVV10", "program": "dft", "known_error": "These runs use's own PAW data, which differ from the ground state's."}, "notes": ["The gradients are for atoms at rest. Vzz is the tensor's principal value of largest size. A coupling is the size of eQVzz/h, for the isotope's tabulated quadrupole moment Q (Stone, IAEA, INDC(NDS)-0833, 2021).", "Spin–orbit coupling is left out, which can move the gradients at and beside Au. In our tests it moved some heavy elements' by next to nothing, and Bi's in Bi₂Se₃ by over half.", "The remaining notes are on the crystal's structure and ground state.", "The gap in r²SCAN+rVV10 is typically 20 to 30% too narrow, by our tests.", "With spin–orbit coupling a gap in r²SCAN+rVV10 is usually too narrow, so it needn't be nearer the real one than the gap without."], "caution": "Some of these results are doubtful; see the notes after them.", "structure": {"origin_choice": 2, "cell": {"a": 6.183, "b": 13.854, "c": 24.059}, "sites": [["Cs", "16g", 0.125, 0.125, 0.3068], ["Au", "16g", 0.125, 0.125, 0.5625], ["Ge", "8a", 0.125, 0.125, 0.125], ["S", "32h", 0.0723, 0.2782, 0.4303]], "relaxed_in": "r²SCAN+rVV10", "starting_structure": "a guess, made by putting other elements into another crystal's structure, and relaxing or resizing it with learned potentials"}, "values": {"sites": {"Cs": {"Vzz_1e21_V_per_m2": -4.17, "asymmetry": 0.47, "isotope": "133Cs", "quadrupole_coupling_size_MHz": 0.345, "highest_NQR_line_MHz": 0.072}, "Au": {"Vzz_1e21_V_per_m2": -52.6, "asymmetry": 0.39, "Vzz_axis": "towards a neighbouring S", "isotope": "197Au", "quadrupole_coupling_size_MHz": 696, "highest_NQR_line_MHz": 357}, "Ge": {"Vzz_1e21_V_per_m2": 1.36, "asymmetry": 0.21, "isotope": "73Ge", "quadrupole_coupling_size_MHz": 6.47, "highest_NQR_line_MHz": 1.07}, "S": {"Vzz_1e21_V_per_m2": -14.3, "asymmetry": 0.8, "isotope": "33S", "quadrupole_coupling_size_MHz": 24.0, "highest_NQR_line_MHz": 13.2}}}, "ground_state": {"method": "r²SCAN+rVV10", "program": "dft", "energy_above_hull_meV_per_atom": 0, "magnetic_order": "none"}, "notes_on_the_results": {"notes": ["By Löwdin's projections in the DFT code, Au's d orbitals hold 9.66 electrons, and dxy + dx²−y² − (dxz + dyz)/2 − dz² is +0.24, with z along the axis of Vzz. These counts move charge from anions to cations, so they compare only between sites with like neighbours, and to about 0.03 electron. A positive imbalance makes Vzz more positive, but uneven p orbitals, which aren't counted, often outweigh it.", "The gradient at Au is less sure than the known error says. Those of linear gold(I) were 11 to 38% too small, and those of square-planar gold(III) up to 1.9 mm/s off, most of all where the measured one is near zero.", "Where the asymmetry is near 1, Vzz's sign and axis say little."]}, "run_times": {"this_property": ["r²SCAN+rVV10 single point with electric field gradients (18 atoms, 80 k-points): 57 s on 4 vCPUs (Intel Xeon).", "r²SCAN+rVV10 single point (18 atoms, 80 k-points): 10 s on 16 vCPUs (AMD EPYC).", "Together these used 6.5 vCPU-minutes."]}}